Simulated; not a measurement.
{"formula": "Cs3RbCr2Br9", "space_group": "P-3m1", "property": "magnetic ground state among collinear orders", "method": {"name": "r²SCAN+U+rVV10 (U = 1 eV on Cr)", "program": "dft", "known_error": "On oxides and halides with a U in our tests, it told rightly whether a magnet has a net moment or is an antiferromagnet in 158 of 184, missed measured ordered moments by 0.3 μB on average, and gave an order to 10 of 11 that really have none. Its competing phases and elements may have used any of our builds. Put on one zero, their energies agreed within 0.13 meV per atom in nine of ten, but about one magnetic run in fifty ended in another state."}, "notes": ["The moments are spins alone, and a site's is that within a sphere whose radius is about 0.4 of its atom's shortest bond.", "A label such as Br1 counts that element's sites, in the structure's order.", "In our tests on five chlorides and bromides, the gap in r²SCAN with a U was up to 1.5 eV too narrow."], "caution": "Some of these results are doubtful; see the notes after them.", "structure": {"cell": {"a": 7.623, "c": 10.318}, "sites": [["Cs", "1a", 0, 0, 0], ["Cs", "2d", "1/3", "2/3", 0.2983], ["Rb", "1b", 0, 0, 0.5], ["Cr", "2d", "1/3", "2/3", 0.8509], ["Br", "3e", 0.5, 0, 0], ["Br", "6i", 0.1759, 0.8241, 0.7135]], "relaxed_in": "r²SCAN+U+rVV10 (U = 1 eV on Cr)", "starting_structure": "a calculated one from the Alexandria database"}, "values": {"magnetic_order": "ferromagnetic", "kind_of_order_is_decided_in_this_method": false, "net_moment_μB_per_formula_unit": 7.0, "magnetisation_T": 0.16, "site_moments_μB": {"Cr": 3.26, "Br1": [-0.02, -0.05], "Br2": -0.03}, "list_of_orders": [{"order": "spins opposed in all of the Cr–Cr pairs at 5.32 Å, none at 5.40 Å and all at 8.46 Å", "energy_meV_per_magnetic_atom": -1.8}, {"order": "parallel spins", "energy_meV_per_magnetic_atom": 0}, {"order": "spins opposed in none of the Cr–Cr pairs at 5.32 Å, none at 5.40 Å and all at 8.46 Å", "energy_meV_per_magnetic_atom": 0.6}, {"order": "spins opposed in all of the Cr–Cr pairs at 5.32 Å, none at 5.40 Å and none at 8.46 Å", "energy_meV_per_magnetic_atom": 1.0}, {"order": "spins opposed in all of the Cr–Cr pairs at 5.32 Å, all at 5.40 Å and all at 8.46 Å", "energy_meV_per_magnetic_atom": 147}]}, "ground_state": {"method": "r²SCAN+U+rVV10", "program": "dft", "energy_above_hull_meV_per_atom": 59}, "notes_on_the_results": {"notes": ["By their coarse meshes of k-points, the list's energies can be several meV off.", "The magnetic order is undecided, since an order that lay near or below parallel spins in rougher runs has no final run on this structure. The values are for the lowest that has one. The pairs that Br bridges at over 140° are Cr–Br–Cr at 5.37 Å (180°).", "This is the lowest state found from 11 collinear starts. The list's distances and energies, per Cr, are from rougher runs with fewer k-points, on the structure to which parallel spins first relaxed. With the two compared states relaxed and with the full k-points, the best other state (spins opposed in none of the pairs at 5.32 Å, half at 5.40 Å and half at 8.46 Å) lies 1.8 meV per Cr higher. The list leaves out further states, from +10.6 up.", "Parallel spins gain 6.7 meV per Cr by a distortion that changes the crystal's symmetry, to which an opposed order led.", "A distortion to a lower symmetry strains the crystal by up to 1.2% and shifts atoms by up to 0.04 Å, which is averaged out in the structure that is given. Before that averaging, Cr has 6 Br at 2.48 to 2.71 Å.", "Another order, which lay 1.8 meV per Cr below parallel spins in the rougher runs, has no final run on this state's structure. So their lead may be smaller.", "The electrons with a U may settle in several states, and this is the lowest that a search found in this cell. A run that starts from free atoms' orbitals, with high parallel spins, ends instead in a metal. That lies 3 meV per atom above the lowest state that a search of the orbitals finds, with both on a starting guess that a learned potential had relaxed and DFT hadn't."]}}